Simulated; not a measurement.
{"formula": "K2TlRhBr6", "space_group": "R-3", "property": "Bader charges", "method": {"name": "r²SCAN+rVV10, with Bader's analysis of the density", "program": "our DFT code", "known_error": "In our tests on over 100 crystals, our DFT code's and VASP's mean charges of an element differed by 0.01 e in the median, and by about 0.3 e at most, in perchlorates, where our DFT code's match a calculation with all the electrons."}, "notes": ["A Bader charge is not an oxidation state: in a salt it's usually smaller, and in an alloy it also counts how the atoms share the space.", "Our own script averages the atoms' charges, and gives any maximum of the density on a bond between two like atoms of a non-metal or metalloid to those atoms.", "The values leave out spin–orbit coupling.", "The remaining notes are on the crystal's structure and ground state.", "In our tests on compounds of Rh, Ir, Pd, Pt or Au with oxygen or a halogen, the gap in r²SCAN+rVV10 was typically 30 to 50% narrower than HSE06's, which may itself be too wide.", "With spin–orbit coupling a gap in r²SCAN+rVV10 is usually too narrow, so it needn't be nearer the real one than the gap without."], "values": {"mean_charges_e": {"K": 0.87, "Tl": 0.69, "Rh": 0.73, "Br": -0.53}, "mean_basin_volumes_Å3": {"K": 23.7, "Tl": 30.3, "Rh": 14.7, "Br": 37.7}}, "structure": {"cell": {"a": 7.951, "c": 17.479}, "sites": [["K", "6c", 0, 0, 0.2597], ["Tl", "3a", 0, 0, 0], ["Rh", "3b", 0, 0, 0.5], ["Br", "18f", 0.0521, 0.2805, 0.5814]], "relaxed_in": "r²SCAN+rVV10", "starting_structure": "a calculated one from the Alexandria database"}, "ground_state": {"method": "r²SCAN+rVV10", "program": "our DFT code", "energy_above_hull_meV_per_atom": 43, "magnetic_order": "none"}, "run_times": {"this_property": ["Our DFT code, r²SCAN+rVV10 single point with Bader charges (10 atoms, 5×5×5 k-mesh): 31 s on 4 vCPUs (Intel Xeon)."]}}